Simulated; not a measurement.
{"formula": "ZrTi2Ge", "space_group": "Cmcm", "property": "electric field gradients and quadrupole couplings", "method": {"name": "r²SCAN", "program": "dft", "known_error": "In our tests on 74 crystals, 83 quadrupole couplings of various elements lay typically 10% from the measured ones, and within 25% four times in five, though small ones can be far off."}, "notes": ["The gradients are for atoms at rest. Vzz is the tensor's principal value of largest size. A coupling is the size of eQVzz/h, for the isotope's tabulated quadrupole moment Q (Stone, IAEA, INDC(NDS)-0833, 2021)."], "caution": "Some of these results are doubtful; see the notes after them.", "values": {"sites": {"Zr": {"Vzz_1e21_V_per_m2": -6.47, "asymmetry": 0.46, "isotope": "91Zr", "quadrupole_coupling_size_MHz": 27.5, "highest_NQR_line_MHz": 7.95}, "Ti": {"Vzz_1e21_V_per_m2": 1.67, "asymmetry": 0.41, "Vzz_axis": "along a", "isotope": "49Ti", "quadrupole_coupling_size_MHz": 9.97, "highest_NQR_line_MHz": 2.1}, "Ge": {"Vzz_1e21_V_per_m2": -0.97, "asymmetry": 0.96, "isotope": "73Ge", "quadrupole_coupling_size_MHz": 4.58, "highest_NQR_line_MHz": 0.703}}}, "structure": {"cell": {"a": 3.533, "b": 10.263, "c": 8.018}, "sites": [["Zr", "4c", 0, 0.056, 0.25], ["Ti", "8f", 0, 0.3623, 0.0406], ["Ge", "4c", 0, 0.7688, 0.25]], "relaxed_in": "r²SCAN", "starting_structure": "a calculated one from the Alexandria database"}, "ground_state": {"method": "r²SCAN", "program": "dft", "energy_above_hull_meV_per_atom": 95, "magnetic_order": "none"}, "notes_on_the_results": {"notes": ["At Zr and Ge, a coarser mesh of k-points may change the gradient by up to a quarter, or by 0.04 × 10²¹ V/m² where it is small.", "Where the asymmetry is near 1, Vzz's sign and axis say little.", "The remaining notes are on the crystal's structure and ground state.", "Another structure of this formula, one from Alexandria in space group Cmcm too but with its atoms arranged differently, lies 91 meV per atom below the crystal."]}, "run_times": {"this_property": ["r²SCAN single point with electric field gradients, 2 runs (8 atoms): 19 s (1,280 k-points) and 28 s (2,688 k-points) on 16 vCPUs (Intel Xeon)."]}}